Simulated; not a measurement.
{"material": "amorphous SiO₂/largely crystalline HfO₂ with an oxide layer of Bi, at 10.9×10¹⁴ cations/cm²", "family": "thinner and thicker dipole layers between amorphous silica and largely crystalline hafnia", "design": {"dopant": "Bi", "codopant": null, "share": 50, "cations": 12}, "added_cations_1e14_per_cm2": {"Bi": 10.88}, "method": "Learned potentials made this structure. NEP89 quenched the two films, and PET-MAD relaxed them, and then, with every mass set to 25 u, melted the middle of the stack at 5000 K, held it at 3200 K for 4.5 ps, cooled it to 1400 K in 9 ps and then to 100 K, and relaxed it. r²SCAN at 500 eV (PAW, Γ point, dipole correction) then relaxed it for up to 12 steps, towards 0.12 eV/Å. Atoms tagged 0 stayed where the potentials put them, and those tagged 2 moved as one body. The undoped stacks' and crystalline oxides' values were calculated beforehand in the DFT code, with the same PAW files. A threshold shift is the vacuum step of a blank, which is the same stack with a layer of HfO₂, less this stack's. The blank's layer has as many cations as this one. What HSE06 adds to the blank is taken from a blank with eight. No cell was tested for whether bonds still join the silica to the hafnia.", "check_against_measurements": "At this dose the method failed its check. With La, Al and Y, mean shifts from the blank were 0.37 V off, where predicting no shift gives 0.29, though the three came out in the measured order. From the stack with no layer, which wasn't the check's zero, they were 0.20 V off. The measured values were interpolated or scaled from other doses, and the other elements and quantities are unchecked at this one. No measured shift was compared for Bi.", "limits": "There is no silicon channel, gate metal or fixed charge, and the layer was put at the interface by hand. The potentials have no explicit long-range electrostatics. PET-MAD's energies favour large dipoles more than r²SCAN's do, so it probably exaggerates differences between layers. The slab's free faces can set its gap. The melt's height is fixed by an assumed volume for each oxide, which the added thickness mostly repeats.", "note": "This is one small glass. Its step scatters from glass to glass by 0.6 to 1.2 V, depending on the layer, so only the mean of many is a prediction. A state's shares are as the DFT code divides it among the atoms, and another division would give other shares.", "zero_of_the_shifts": "The blank only adds HfO₂ to HfO₂, which should shift nothing, yet its vacuum step lies 0.41 ± 0.05 V from that of the stack with no layer, for an unknown cause. So the zero of these shifts is unsure by about that much, and those from the blank were mostly more negative than the measured ones.", "threshold_shift_of_all_cells_V": {"mean": -0.987, "standard_error": 0.062, "cells": 127, "mean_from_the_stack_with_no_layer": -0.577}, "r2SCAN": {"vacuum_step_hafnia_less_silica_eV": 0.038, "slab_gap_eV": 2.82, "highest_filled_state_shares": {"Si": 0.0, "O": 0.82, "Hf": 0.02, "Bi": 0.16}, "lowest_empty_state_shares": {"Si": 0.04, "O": 0.46, "Hf": 0.0, "Bi": 0.51}, "threshold_shift_V": -1.554, "largest_force_left_eV_per_angstrom": 0.865, "dopants": {"Bi": {"effective_coordination_number": 3.81, "oxygen_bond_angstrom": 2.204, "share_of_its_oxygens_on_Si": 0.47, "share_of_its_oxygens_on_Hf": 0.38}}, "Si_O_Si_bridges": 41, "oxygens_on_one_Si": 14, "O_O_bonds": 0}, "structure_from_the_learned_potentials": {"cell_angstrom": [10.5, 10.5, 31.0], "elements": "Si Si O O O Si O Si Si O O Si O O Si O O O O O O Si O O Si Si Si Si O O O Si O O O O Si O Si O O O O O Si O O O Si O O Si O Si O O Si O O O Si O Si O O O O O Si O Si O Hf O Hf O O O O O O O O O Hf Hf Hf Hf O O O O O O O Hf Hf Hf O O O O O Hf Hf O O O O Hf O Hf O O O Hf O Hf Hf O Hf O O Hf O O O O Hf Hf Hf O Hf O O O O O Hf O Hf O O O O Bi O O O O O O O O Bi O Bi O O O Bi Bi O Bi Bi Bi Bi O Bi O Bi O O Bi", "tags": "110100111011100001001011010000100110001000000011011111000101111100111011111111111121212121222112112221222221222212122122121212212121112121111222111111111111111111111111111111", "positions_angstrom": [[8.102, 5.251, 13.045], [5.731, 7.534, 9.341], [6.332, 1.3, 5.069], [7.781, 5.026, 20.183], [5.314, 8.679, 8.276], [4.929, 1.329, 5.922], [3.657, 2.454, 10.887], [7.573, 3.822, 10.377], [2.452, 7.484, 14.812], [9.841, 3.925, 6.796], [4.704, 3.93, 12.835], [7.493, 1.287, 11.93], [1.188, 3.178, 11.285], [1.359, 10.039, 5.315], [8.41, 9.022, 7.263], [3.289, 8.158, 5.496], [5.456, 6.79, 6.292], [7.891, 5.026, 11.448], [3.045, 9.826, 7.508], [9.927, 9.384, 6.834], [4.475, 6.616, 9.884], [8.284, 3.799, 7.257], [1.86, 0.507, 11.083], [0.832, 7.23, 14.544], [10.483, 0.13, 5.96], [10.283, 6.031, 14.897], [7.74, 1.018, 5.843], [6.879, 6.454, 6.986], [4.402, 2.863, 6.002], [0.426, 1.409, 6.831], [1.934, 8.435, 10.39], [3.821, 6.833, 6.275], [3.861, 0.31, 5.232], [8.04, 1.311, 13.455], [7.853, 3.896, 13.876], [8.003, 7.577, 6.658], [0.567, 2.962, 7.222], [3.082, 6.84, 7.753], [2.259, 1.989, 11.585], [7.867, 2.301, 6.83], [8.279, 9.181, 8.855], [9.19, 0.723, 5.089], [6.716, 6.516, 8.606], [3.444, 5.372, 5.648], [4.472, 10.071, 8.282], [1.948, 3.514, 6.648], [5.881, 1.605, 12.017], [4.012, 10.258, 9.811], [2.856, 9.693, 5.878], [2.939, 6.771, 16.13], [8.177, 2.445, 11.016], [3.417, 5.768, 8.926], [6.542, 8.198, 10.586], [7.919, 2.447, 14.651], [8.104, 3.951, 8.849], [0.556, 2.949, 8.84], [3.469, 4.04, 6.598], [7.11, 6.464, 13.546], [7.447, 10.14, 6.625], [9.184, 8.094, 11.122], [5.036, 2.959, 11.574], [9.088, 6.61, 15.792], [0.905, 4.118, 9.971], [10.329, 5.282, 10.236], [3.98, 4.497, 8.103], [5.157, 0.792, 7.456], [2.248, 5.118, 9.819], [7.8, 10.358, 11.246], [2.817, 9.708, 10.8], [7.414, 4.981, 6.562], [8.031, 8.97, 10.446], [2.468, 1.913, 13.196], [7.669, 6.477, 21.81], [7.623, 10.319, 20.192], [7.594, 1.252, 21.741], [9.326, 0.131, 21.999], [9.401, 7.892, 22.208], [5.872, 2.691, 22.124], [3.564, 2.955, 15.731], [2.31, 3.348, 18.419], [3.998, 4.948, 20.326], [7.65, 7.743, 20.254], [2.386, 9.592, 25.923], [2.369, 7.876, 22.236], [2.384, 2.908, 24.397], [2.287, 3.839, 20.599], [5.883, 8.157, 24.403], [9.334, 9.163, 20.469], [4.134, 6.754, 23.917], [5.919, 5.357, 21.881], [9.385, 9.588, 25.928], [7.634, 9.276, 24.11], [2.383, 1.532, 25.87], [0.636, 2.486, 20.445], [5.46, 2.892, 18.077], [4.136, 0.243, 25.495], [2.423, 9.145, 20.582], [9.472, 3.805, 20.58], [2.384, 6.782, 25.872], [0.634, 9.276, 24.107], [0.637, 6.755, 23.916], [7.552, 4.193, 17.157], [0.634, 4.026, 24.104], [5.884, 2.909, 24.397], [7.635, 0.242, 25.496], [2.382, 4.341, 25.924], [7.633, 6.756, 23.917], [2.364, 8.853, 18.488], [4.133, 1.505, 23.913], [7.635, 5.492, 25.496], [0.637, 1.504, 23.912], [9.384, 2.908, 24.397], [9.283, 2.645, 22.245], [5.886, 4.337, 25.926], [5.896, 0.114, 22.013], [4.134, 5.492, 25.498], [7.636, 1.504, 23.913], [5.926, 9.128, 20.468], [0.635, 5.492, 25.495], [9.385, 6.779, 25.87], [0.635, 1.109, 21.847], [4.135, 4.026, 24.109], [2.459, 2.645, 22.27], [9.384, 8.158, 24.401], [9.582, 8.941, 18.417], [4.138, 9.278, 24.106], [9.384, 1.528, 25.866], [9.4, 5.322, 22.053], [2.386, 8.158, 24.4], [4.167, 1.2, 21.832], [0.635, 0.243, 25.493], [2.323, 5.34, 22.09], [4.108, 6.412, 21.822], [3.134, 6.754, 13.491], [5.884, 9.586, 25.931], [5.898, 7.873, 22.232], [9.385, 4.339, 25.924], [4.07, 2.455, 20.207], [5.845, 4.03, 20.338], [3.708, 9.332, 12.15], [0.616, 6.429, 21.815], [5.886, 1.526, 25.864], [7.635, 4.026, 24.107], [5.882, 6.777, 25.872], [6.387, 6.917, 16.457], [4.08, 10.337, 14.004], [0.667, 10.203, 20.346], [5.789, 5.586, 18.672], [5.492, 8.68, 14.058], [9.112, 2.255, 15.719], [2.628, 9.116, 14.807], [4.117, 10.324, 20.223], [9.667, 3.343, 18.399], [9.656, 5.702, 13.371], [3.703, 1.721, 18.249], [0.548, 4.769, 15.563], [2.853, 3.883, 14.046], [2.434, 0.104, 22.094], [7.615, 2.563, 20.103], [6.504, 2.318, 15.457], [7.483, 7.984, 15.124], [0.632, 3.073, 16.925], [5.942, 3.695, 10.435], [5.548, 4.139, 16.312], [7.879, 2.186, 17.799], [4.963, 7.252, 12.59], [0.484, 7.047, 11.378], [0.647, 7.676, 20.219], [0.683, 7.698, 18.055], [0.622, 5.017, 20.215], [4.406, 7.373, 18.029], [5.761, 8.897, 18.461], [4.12, 7.73, 20.306], [7.742, 6.176, 18.163]]}, "structure_after_r2SCAN": {"cell_angstrom": [10.5, 10.5, 31.0], "elements": "Si Si O O O Si O Si Si O O Si O O Si O O O O O O Si O O Si Si Si Si O O O Si O O O O Si O Si O O O O O Si O O O Si O O Si O Si O O Si O O O Si O Si O O O O O Si O Si O Hf O Hf O O O O O O O O O Hf Hf Hf Hf O O O O O O O Hf Hf Hf O O O O O Hf Hf O O O O Hf O Hf O O O Hf O Hf Hf O Hf O O Hf O O O O Hf Hf Hf O Hf O O O O O Hf O Hf O O O O Bi O O O O O O O O Bi O Bi O O O Bi Bi O Bi Bi Bi Bi O Bi O Bi O O Bi", "tags": "110100111011100001001011010000100110001000000011011111000101111100111011111111111121212121222112112221222221222212122122121212212121112121111222111111111111111111111111111111", "positions_angstrom": [[8.282, 5.035, 13.006], [5.727, 7.537, 9.335], [6.332, 1.3, 5.069], [7.602, 4.994, 19.953], [5.314, 8.679, 8.276], [4.929, 1.329, 5.922], [3.655, 2.5, 10.883], [7.587, 3.748, 10.366], [2.691, 7.058, 14.485], [9.841, 3.925, 6.796], [4.72, 4.018, 12.824], [7.444, 1.221, 11.907], [1.194, 3.207, 11.308], [1.359, 10.039, 5.315], [8.41, 9.022, 7.263], [3.289, 8.158, 5.496], [5.456, 6.79, 6.292], [8.009, 4.926, 11.411], [3.045, 9.826, 7.508], [9.927, 9.384, 6.834], [4.464, 6.624, 9.877], [8.284, 3.799, 7.257], [1.788, 0.601, 10.876], [1.031, 7.015, 14.524], [10.483, 0.13, 5.96], [10.381, 5.922, 14.856], [7.74, 1.018, 5.843], [6.879, 6.454, 6.986], [4.402, 2.863, 6.002], [0.426, 1.409, 6.831], [1.772, 8.517, 10.148], [3.821, 6.833, 6.275], [3.861, 0.31, 5.232], [8.013, 1.112, 13.42], [8.006, 3.655, 13.747], [8.003, 7.577, 6.658], [0.567, 2.962, 7.222], [3.082, 6.84, 7.753], [2.258, 1.982, 11.578], [7.867, 2.301, 6.83], [8.279, 9.181, 8.855], [9.19, 0.723, 5.089], [6.716, 6.516, 8.606], [3.444, 5.372, 5.648], [4.472, 10.071, 8.282], [1.948, 3.514, 6.648], [5.857, 1.628, 12.039], [3.999, 10.234, 9.807], [2.856, 9.693, 5.878], [3.367, 5.901, 15.386], [8.156, 2.346, 10.967], [3.411, 5.766, 8.923], [6.545, 8.112, 10.602], [7.922, 2.266, 14.603], [8.104, 3.951, 8.849], [0.556, 2.949, 8.84], [3.469, 4.04, 6.598], [7.251, 6.177, 13.557], [7.447, 10.14, 6.625], [9.187, 8.085, 11.129], [5.024, 2.981, 11.591], [9.215, 6.662, 15.654], [0.915, 4.115, 9.982], [10.369, 5.326, 10.17], [3.98, 4.497, 8.103], [5.157, 0.792, 7.456], [2.269, 5.113, 9.826], [7.697, 10.305, 11.194], [2.679, 9.741, 10.697], [7.414, 4.981, 6.562], [8.015, 8.92, 10.442], [2.526, 1.776, 13.153], [7.538, 6.41, 21.629], [7.508, 10.264, 20.024], [7.499, 1.184, 21.586], [9.209, 0.065, 21.838], [9.28, 7.837, 22.007], [5.734, 2.64, 21.957], [3.62, 2.795, 15.792], [2.222, 3.347, 18.261], [3.935, 4.874, 20.156], [7.515, 7.684, 20.064], [2.26, 9.541, 25.736], [2.27, 7.818, 22.028], [2.258, 2.857, 24.211], [2.186, 3.792, 20.417], [5.758, 8.105, 24.216], [9.218, 9.12, 20.311], [4.008, 6.702, 23.73], [5.805, 5.304, 21.736], [9.26, 9.537, 25.741], [7.508, 9.224, 23.924], [2.258, 1.48, 25.683], [0.525, 2.452, 20.264], [5.439, 3.031, 18.052], [4.01, 0.191, 25.308], [2.285, 9.103, 20.392], [9.351, 3.757, 20.399], [2.259, 6.731, 25.686], [0.509, 9.224, 23.921], [0.511, 6.703, 23.73], [7.569, 4.257, 17.01], [0.508, 3.974, 23.918], [5.758, 2.857, 24.211], [7.51, 0.19, 25.309], [2.256, 4.289, 25.737], [7.507, 6.704, 23.73], [2.206, 8.883, 18.279], [4.007, 1.453, 23.727], [7.509, 5.44, 25.31], [0.511, 1.452, 23.725], [9.259, 2.856, 24.21], [9.183, 2.586, 22.06], [5.76, 4.285, 25.74], [5.784, 0.073, 21.848], [4.008, 5.441, 25.312], [7.51, 1.452, 23.726], [5.806, 9.101, 20.325], [0.509, 5.44, 25.308], [9.259, 6.727, 25.684], [0.504, 1.076, 21.668], [4.009, 3.975, 23.923], [2.342, 2.583, 22.079], [9.259, 8.106, 24.215], [9.442, 8.845, 18.237], [4.012, 9.227, 23.919], [9.259, 1.476, 25.679], [9.262, 5.271, 21.848], [2.26, 8.107, 24.214], [4.018, 1.123, 21.655], [0.51, 0.191, 25.307], [2.214, 5.287, 21.892], [3.992, 6.364, 21.613], [3.032, 6.685, 12.9], [5.758, 9.535, 25.745], [5.74, 7.827, 22.016], [9.259, 4.287, 25.738], [3.948, 2.369, 20.032], [5.727, 3.876, 20.273], [3.347, 9.283, 12.1], [0.501, 6.372, 21.631], [5.76, 1.475, 25.678], [7.509, 3.975, 23.921], [5.756, 6.726, 25.686], [6.429, 7.038, 16.189], [4.225, 9.924, 13.829], [0.525, 10.163, 20.164], [5.606, 5.73, 18.237], [5.62, 8.32, 13.523], [9.118, 2.071, 15.669], [3.091, 8.571, 14.942], [4.008, 10.216, 20.092], [9.556, 3.256, 18.271], [9.805, 5.533, 13.333], [3.681, 1.835, 17.913], [0.521, 4.645, 15.601], [2.827, 3.773, 14.179], [2.288, 0.042, 21.906], [7.51, 2.513, 19.987], [6.547, 2.236, 15.449], [7.59, 7.936, 14.828], [0.511, 2.884, 16.861], [5.955, 3.709, 10.453], [5.562, 4.339, 16.275], [7.71, 2.197, 17.638], [5.191, 6.488, 12.447], [0.556, 7.09, 11.284], [0.544, 7.632, 20.031], [0.564, 7.667, 17.882], [0.505, 4.98, 20.033], [4.291, 7.497, 17.776], [5.678, 8.89, 18.281], [3.974, 7.629, 20.011], [7.646, 6.287, 18.044]]}, "run_times": ["melt and quench of 2 cells with the learned potential PET-MAD, 64 runs (174 atoms): 2,103 to 5,799 s each on 4 vCPUs (AMD EPYC, Intel Xeon).", "r²SCAN relaxation, 127 runs (174 atoms): 125 to 728 s each on 16 vCPUs (AMD EPYC, Intel Xeon).", "HSE06 single point, 4 runs (174 atoms): 515 to 901 s each on 16 vCPUs (AMD EPYC)."]}